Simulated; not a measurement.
{"formula": "TbNiGa2", "space_group": "Cmcm", "property": "electric field gradients and quadrupole couplings", "method": {"name": "r²SCAN", "program": "our DFT code", "known_error": "In our tests on 74 crystals, 83 quadrupole couplings of various elements lay typically 10% from the measured ones, and within 25% four times in five, though small ones can be far off."}, "notes": ["The gradients are for atoms at rest. Vzz is the tensor's principal value of largest size. A coupling is the size of eQVzz/h, for the isotope's tabulated quadrupole moment Q (Stone, IAEA, INDC(NDS)-0833, 2021).", "The gradient at Ni is less sure than the known error says. In our repeats of gradients over 0.3 × 10²¹ V/m² that passed our other checks, our DFT code's and VASP's sizes differed by over a quarter at 17 of 48 sites of Ni and 12 of 44 of Ir, against 4% of all others.", "In our tests on five metals of lanthanides with 4f in the core, each relaxed in both codes, our DFT code's and VASP's gradients at atoms other than the lanthanide and Pt differed by up to a quarter, and small ones and their asymmetries by more.", "Any hyperfine field from the 4f moments of Tb is left out.", "The remaining notes are on the crystal's structure and ground state.", "A real form can lie above another if it is made at high pressure or temperature. DFT can also misrank two forms, as r²SCAN puts rutile above anatase, and hcp Co above bcc.", "Tb is calculated as trivalent, with its 4f electrons held in the core, so their moment and levels are left out. Its PAW file is pslibrary's, regenerated with an added f projector that was set by agreement with VASP."], "caution": "Some of these results are doubtful; see the notes after them.", "structure": {"cell": {"a": 4.066, "b": 10.2, "c": 6.625}, "sites": [["Tb", "4c", 0, 0.0682, 0.25], ["Ni", "4c", 0, 0.7879, 0.25], ["Ga", "8f", 0, 0.3502, 0.055]], "relaxed_in": "r²SCAN", "starting_structure": "a calculated one from the Materials Project"}, "values": {"sites": {"Tb": {"Vzz_1e21_V_per_m2": null}, "Ni": {"Vzz_1e21_V_per_m2": 3.35, "asymmetry": 0.63, "isotope": "61Ni", "quadrupole_coupling_size_MHz": 13.1, "highest_NQR_line_MHz": 6.97}, "Ga": {"Vzz_1e21_V_per_m2": 6.63, "asymmetry": 0.09, "Vzz_axis": "along b", "isotope": "69Ga", "quadrupole_coupling_size_MHz": 27.4, "highest_NQR_line_MHz": 13.7}}}, "ground_state": {"method": "r²SCAN", "program": "our DFT code", "energy_above_hull_meV_per_atom": 14, "magnetic_order_without_4f_moments": "none"}, "notes_on_the_results": {"notes": ["In 10²¹ V/m², Vzz comes out as +10.5 (asymmetry 0.98) at Tb. That isn't given as a value, since the 4f electrons are frozen as a round shell, which leaves out their own gradient.", "Among the atoms of Ga, Vzz lies along 2 different directions.", "By Löwdin's projections, Ga's p orbital along the axis of Vzz holds 0.72 electrons, and the two across it 0.84 each on average. These counts move charge from anions to cations, so they compare only between sites with like neighbours, and to about 0.03 electron. In our tests an imbalance of under 0.2 electron followed the gradient poorly.", "At Ni, a coarser mesh of k-points may change the gradient by up to a quarter, or by 0.04 × 10²¹ V/m² where it is small.", "Where the asymmetry is near 1, Vzz's sign and axis say little.", "The remaining notes are on the crystal's structure and ground state.", "The crystal lies 14 meV per atom above another structure of this formula, one built by analogy with a form of SmNiGa₂, in space group Cmmm."]}, "run_times": {"this_property": ["Our DFT code, r²SCAN single point with electric field gradients, 2 runs (8 atoms): 15 s (1,536 k-points) and 24 s (2,880 k-points) on 16 vCPUs (AMD EPYC).", "Our DFT code, r²SCAN single point (8 atoms, 640 k-points): 35 s on 4 vCPUs (AMD EPYC).", "Together these used 13 vCPU-minutes."]}}